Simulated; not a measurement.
{"formula": "Na3Ho2ScSe6", "space_group": "C2/m", "property": "relaxed structure and formation energy", "method": {"name": "r²SCAN+rVV10", "program": "our DFT code"}, "notes": ["A learned potential took the relaxation's first steps, and DFT finished it. No distortion of lower symmetry was looked for, except any that an order of spins or orbitals brings, so the crystal may be unstable against one.", "The hull is built from a list of measured and predicted phases of these elements, in the same method. Most of those were relaxed by a learned potential and then loosely by DFT, which in a few left the potential's cell as it was.", "A label such as Na1 counts that element's sites, in the structure's order.", "The formation energy is relative to bcc Na, hcp Ho (taken without spin, though weak 5d moments would lower that metal by about 20 meV per atom in r²SCAN with 4f frozen), hcp Sc (ferromagnetic in r²SCAN+rVV10, unlike the real metal; the moments lower that metal by about 40 meV per Sc atom) and trigonal Se.", "Our list of phases has no other structure of this formula, so none was compared.", "Ho is calculated as trivalent, with its 4f electrons held in the core, so their moment and levels are left out. Its PAW file is pslibrary's, regenerated with an added f projector that was set by agreement with VASP.", "Holding 4f in the core leaves false steps in formation energy from one lanthanide to the next. The energy above the hull mostly cancels these steps. A frozen 4f shell overstates the lanthanides' contraction. In our r²SCAN tests against measured cells, insulators' volumes were typically 2% too large with Pr or Nd and 1 to 2% too small with Dy to Tm, against 0.5% too large with Y, La or Lu.", "The gap in r²SCAN+rVV10 is typically 20 to 30% too narrow, by our tests."], "values": {"formation_energy_eV_per_atom": -1.94, "energy_above_hull_meV_per_atom": 5, "band_gap_eV": 1.94, "gap_is_direct": false, "least_direct_gap_eV": 2.48, "density_g_per_cm3": 5.28, "volume_Å3_per_atom": 24.07, "magnetic_order_without_4f_moments": "none", "dimensions_of_bonding": 3, "is_polar": false, "nearest_neighbours_Å": {"Sc–Se": 2.74, "Ho–Se": 2.83, "Na–Se": 2.95}, "neighbours": {"Na1": "6 Se (4 at 2.95 and 2 at 3.04 Å) [NaSe₆ octahedron, angles 83 to 97°]", "Na2": "6 Se (2 at 2.95, 2 at 2.97 and 2 at 3.02 Å) [NaSe₆ octahedron, angles 82 to 96°]", "Ho": "6 Se at 2.83 Å [HoSe₆ octahedron, angles 86 to 93°]", "Sc": "6 Se at 2.74 Å [ScSe₆ octahedron]", "Se1": "1 Sc at 2.74 Å, 2 Ho at 2.83 Å and 3 Na (2 at 2.97 and 1 at 3.04 Å)", "Se2": "1 Sc at 2.74 Å, 2 Ho at 2.83 Å and 3 Na (2 at 2.95 and 1 at 3.02 Å)"}, "lowest_mixture_of_other_formulas": [{"formula": "NaHoSe2", "space_group": "R-3m", "share_of_atoms": 0.667, "formation_energy_eV_per_atom": -1.994, "structure_is_from": "the Materials Project"}, {"formula": "NaScSe2", "space_group": "R-3m", "share_of_atoms": 0.333, "formation_energy_eV_per_atom": -1.847, "structure_is_by_analogy": true}], "energy_above_that_mixture_meV_per_atom": 5}, "structure": {"cell": {"a": 6.976, "b": 12.085, "c": 7.237, "beta": 108.77}, "sites": [["Na", "2a", 0, 0, 0], ["Na", "4g", 0, 0.3314, 0], ["Ho", "4h", 0, 0.1664, 0.5], ["Sc", "2d", 0, 0.5, 0.5], ["Se", "4i", 0.2532, 0, 0.7278], ["Se", "8j", 0.2377, 0.3384, 0.7283]], "relaxed_in": "r²SCAN+rVV10", "before_relaxation": {"source": "a calculated one from the Alexandria database", "space_group": "C2/m", "cell": {"a": 7.044, "b": 12.206, "c": 7.376, "beta": 108.6}, "sites": [["Na", "2a", 0, 0, 0], ["Na", "4g", 0, 0.3316, 0], ["Ho", "4h", 0, 0.1664, 0.5], ["Sc", "2d", 0, 0.5, 0.5], ["Se", "4i", 0.2527, 0, 0.7246], ["Se", "8j", 0.2364, 0.3386, 0.7252]]}}, "notes_on_the_results": {"notes": ["Through its 6 Se, each Na shares edges with 6 Na, 4 Ho and 2 Sc, and corners with 4 Ho and 2 Sc. Through its 6 Se, Ho shares edges with 6 Na, 3 Ho and 3 Sc, and corners with 6 Na. Through its 6 Se, Sc shares edges with 6 Na and 6 Ho, and corners with 6 Na.", "No moments survive from a start with parallel spins.", "The band gap is indirect, from Γ to the zone-boundary point k = (0, 1, 0). The least direct gap lies at a point near k = (0.01, 0.76, 0). Here k is in the reciprocal axes of the conventional cell."], "on_the_method": {"known_error": "On compounds with a large volume per atom in our tests, it missed measured formation enthalpies by 0.06 eV per atom and volumes by 1.7% on average. Its competing phases and elements may have used any of our builds. Put on one zero, their energies agreed within 0.13 meV per atom in nine of ten, but about one magnetic run in fifty ended in another state."}}, "run_times": {"relaxation_and_ground_state": ["The learned potential PET-OMat, first guess at the structure, which DFT may not use (12 atoms): 9 s on 4 vCPUs (AMD EPYC).", "Our DFT code, r²SCAN+rVV10 single point (12 atoms, 36 k-points, spin-polarised): 8 s on 4 vCPUs (AMD EPYC).", "Our DFT code, r²SCAN+rVV10 single point (12 atoms, 135 k-points): 5 s on 16 vCPUs (AMD EPYC).", "Our DFT code, r²SCAN+rVV10 relaxation (12 atoms, 36 k-points, 5 steps): 6 s on 16 vCPUs (AMD EPYC).", "Our DFT code, r²SCAN+rVV10 single point with band energies, 2 runs (12 atoms, 36 k-points): 9 s (bands at 79 k-points) and 9 s (bands at 47 k-points) on 16 vCPUs (Intel Xeon).", "Our DFT code, r²SCAN+rVV10 single point with band energies (12 atoms, 36 k-points, bands at 15 k-points): 7 s on 4 vCPUs (AMD EPYC).", "Together these used 9.3 vCPU-minutes."]}}